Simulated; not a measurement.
{"formula": "K2AgTaS4", "space_group": "Fddd", "property": "phonon spectrum", "method": {"name": "harmonic phonons by finite displacements in r²SCAN+rVV10", "program": "Our DFT code for the forces and phonopy 4.13 for the interpolation, with our own scripts for the force constants and sums", "known_error": "In our tests of r²SCAN, 11 of 136 crystals with a measured structure had an imaginary mode, and in 7 crystals whose lowest mode was at 20i to 73i cm⁻¹, VASP's lay within 9 cm⁻¹ of it."}, "notes": ["The force constants are from frozen waves at 5 distinct wavevectors, on a superlattice that is at least 11 Å across.", "The LO–TO splitting is from Born charges and ε∞ found by perturbation theory in our DFT code with r²SCAN.", "The zone's boundary is listed only where a wave doubles the cell.", "The dispersion's lines are in the reciprocal axes of the conventional cell, and run from Γ up to the wave that doubles the primitive cell. A point with * is interpolated, which is least sure for the lowest branches, and can make a real mode imaginary. At ζ = 0 the longitudinal modes have their shift for that direction.", "A negative frequency is an imaginary one.", "Wavevectors q are in the reciprocal axes of the conventional cell. After ≡ comes the shortest equivalent one.", "The values leave out spin–orbit coupling.", "The remaining notes are on the crystal's structure and ground state.", "r²SCAN+rVV10 puts Cu's and Ag's filled d levels too high, so such a compound's gap is typically 0.6 to 1.1 eV too narrow, and can close."], "caution": "Some of these results are doubtful; see the notes after them.", "structure": {"origin_choice": 2, "cell": {"a": 5.907, "b": 13.071, "c": 22.381}, "sites": [["K", "16g", 0.125, 0.125, 0.4434], ["Ag", "8a", 0.125, 0.125, 0.125], ["Ta", "8b", 0.125, 0.125, 0.625], ["S", "32h", 0.0889, 0.2704, 0.9343]], "relaxed_in": "r²SCAN+rVV10", "starting_structure": "a measured one from the Crystallography Open Database"}, "values": {"has_imaginary_modes": true, "most_imaginary_frequency_cm-1": -25, "most_imaginary_at": "Γ", "highest_frequency_cm-1": 436, "optical_frequencies_at_gamma_cm-1": [-25, 27, 36, 39, 47, 51, 56, 58, 71, 72, 76, 77, 96, 105, 106, 108, 110, 113, 116, 120, 123, 141, 144, 152, 154, 154, 161, 179, 180, 193, 196, 199, 202, 240, 240, 248, 249, 400, 406, 410, 413, 419, 431, 431, 436], "frequencies_at_zone_boundary_cm-1": {"q = (1/2, 1/2, 1/2)": [-3, 24, 35, 38, 42, 43, 51, 55, 57, 61, 71, 75, 94, 95, 99, 102, 104, 107, 108, 111, 112, 115, 118, 119, 123, 123, 145, 146, 150, 152, 172, 173, 202, 204, 205, 206, 239, 241, 252, 252, 409, 410, 414, 418, 421, 432, 433, 434], "q = (0, 0, 1)": [16, 16, 21, 21, 29, 29, 34, 34, 59, 59, 61, 61, 67, 67, 90, 90, 107, 107, 108, 108, 120, 120, 126, 126, 142, 142, 154, 154, 158, 158, 179, 179, 197, 197, 201, 201, 240, 240, 248, 248, 402, 402, 416, 416, 428, 428, 434, 434], "q = (0, 1, 0)": [24, 24, 31, 31, 47, 47, 47, 47, 57, 57, 61, 61, 78, 78, 91, 91, 104, 104, 107, 107, 113, 113, 130, 130, 142, 142, 145, 145, 159, 159, 174, 174, 194, 194, 203, 203, 241, 241, 249, 249, 406, 406, 420, 420, 425, 425, 432, 432], "q = (1, 0, 0) ≡ (0, 1, 1)": [28, 28, 31, 31, 44, 44, 46, 46, 60, 60, 64, 64, 75, 75, 90, 90, 102, 102, 106, 106, 120, 120, 127, 127, 142, 142, 145, 145, 159, 159, 174, 174, 194, 194, 203, 203, 241, 241, 249, 249, 406, 406, 417, 417, 428, 428, 432, 432]}, "dispersion_cm-1": {"(ζ, 0, 0)": {"ζ = 0": [-25, 0, 0, 0, 27, 36, 39, 47, 51, 58, 60, 71, 76, 77, 79, 96, 106, 108, 109, 110, 113, 116, 120, 123, 142, 144, 152, 154, 154, 161, 179, 180, 193, 196, 199, 202, 240, 247, 248, 249, 406, 410, 413, 419, 426, 431, 431, 436], "ζ = 1/2*": [-21, 33, 35, 39, 43, 46, 50, 53, 58, 61, 66, 78, 91, 97, 99, 100, 103, 107, 111, 112, 113, 113, 114, 120, 121, 128, 146, 148, 149, 152, 171, 173, 201, 203, 204, 208, 238, 241, 251, 252, 408, 410, 413, 420, 425, 427, 433, 434], "ζ = 1": [28, 28, 31, 31, 44, 44, 46, 46, 60, 60, 64, 64, 75, 75, 90, 90, 102, 102, 106, 106, 120, 120, 127, 127, 142, 142, 145, 145, 159, 159, 174, 174, 194, 194, 203, 203, 241, 241, 249, 249, 406, 406, 417, 417, 428, 428, 432, 432]}, "(0, ζ, 0)": {"ζ = 0": [-25, 0, 0, 0, 27, 36, 39, 47, 51, 56, 59, 72, 76, 76, 77, 96, 105, 106, 108, 110, 116, 120, 123, 133, 141, 144, 152, 154, 155, 161, 179, 180, 193, 196, 202, 203, 240, 240, 248, 249, 400, 410, 413, 419, 426, 431, 431, 436], "ζ = 1/2*": [9, 15, 18, 36, 36, 39, 40, 52, 52, 54, 59, 67, 76, 77, 83, 97, 103, 106, 107, 112, 112, 114, 129, 132, 142, 143, 149, 150, 156, 160, 176, 178, 193, 195, 203, 203, 240, 241, 249, 249, 402, 410, 414, 422, 426, 427, 432, 435], "ζ = 1": [24, 24, 31, 31, 47, 47, 47, 47, 57, 57, 61, 61, 78, 78, 91, 91, 104, 104, 107, 107, 113, 113, 130, 130, 142, 142, 145, 145, 159, 159, 174, 174, 194, 194, 203, 203, 241, 241, 249, 249, 406, 406, 420, 420, 425, 425, 432, 432]}, "(0, 0, ζ)": {"ζ = 0": [-25, 0, 0, 0, 27, 36, 39, 47, 51, 56, 58, 71, 72, 76, 77, 96, 105, 108, 110, 113, 116, 120, 123, 125, 141, 144, 152, 154, 156, 161, 179, 180, 196, 198, 199, 202, 240, 240, 248, 249, 400, 406, 410, 419, 428, 431, 431, 436], "ζ = 1/2*": [-18, 10, 12, 21, 25, 33, 38, 41, 53, 57, 59, 68, 70, 72, 82, 94, 106, 107, 109, 111, 118, 120, 125, 126, 141, 143, 153, 155, 156, 160, 179, 179, 196, 198, 200, 202, 240, 240, 248, 249, 401, 404, 413, 418, 428, 429, 432, 435], "ζ = 1": [16, 16, 21, 21, 29, 29, 34, 34, 59, 59, 61, 61, 67, 67, 90, 90, 107, 107, 108, 108, 120, 120, 126, 126, 142, 142, 154, 154, 158, 158, 179, 179, 197, 197, 201, 201, 240, 240, 248, 248, 402, 402, 416, 416, 428, 428, 434, 434]}}, "density_of_states": {"bin_width_cm-1": 25, "percent_of_modes": [3, 11, 12, 8, 16, 9, 7, 4, 6, 6, 3, 0, 0, 0, 0, 0, 10, 7], "percent_imaginary": 0.6}, "mean_frequency_cm-1": null, "zero_point_energy_meV_per_atom": null, "vibrational_entropy_J_per_K_mol_atoms": null, "isochoric_heat_capacity_J_per_K_mol_atoms": null}, "ground_state": {"method": "r²SCAN+rVV10", "program": "our DFT code", "energy_above_hull_meV_per_atom": 0, "magnetic_order": "none"}, "notes_on_the_results": {"notes": ["There are imaginary modes at 2 of the 5 wavevectors that were calculated. The lowest calculated mode is 25i cm⁻¹ at Γ. It has 50% of its kinetic energy on K and 39% on S. K moves furthest. So the crystal would distort at 0 K, unless zero-point motion prevents it. Heat can make such a structure stable, which harmonic phonons can't show.", "The optical frequencies at Γ are without the shift of the longitudinal modes, which takes none above the highest.", "The sums over the modes don't count as values, since they need every mode to be real. With every imaginary mode, which is 0.6% of all, taken as a real one of the same size, the sums over the zone give a mean frequency of 170 cm⁻¹, a zero-point energy of 31.7 meV per atom, and at 298 K an entropy of 38.5 and a heat capacity of 23.0 J/(K·mol of atoms). The lowest gap in the spectrum runs from 161 to 170 cm⁻¹."]}, "run_times": {"this_property": ["Our DFT code, r²SCAN+rVV10 single point (16 atoms, 48 k-points): 20 s on 4 vCPUs (AMD EPYC).", "Our DFT code, r²SCAN+rVV10 single point, 59 runs: from 7 s (16 atoms, 48 k-points) to 36 s (32 atoms, 24 k-points) on 16 vCPUs (AMD EPYC), summing to 19 min.", "Our DFT code, r²SCAN DFPT permittivity and Born charges with their ground state (16 atoms, 48 k-points, further k-points of its own for the field's response): 17 s on 16 vCPUs (AMD EPYC).", "phonopy, phonon spectrum and thermal properties from given force constants (16 atoms): 4 s on 4 vCPUs (AMD EPYC).", "phonopy, phonon density of states from given force constants (16 atoms): 3 s on 4 vCPUs (AMD EPYC).", "phonopy, phonon dispersion from given force constants (16 atoms): 1 s on 4 vCPUs (AMD EPYC).", "Together these used 5.3 vCPU-hours."]}}